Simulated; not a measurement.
{"formula": "Sr2Cu4InGe3", "space_group": "P-4m2", "property": "electric field gradients and quadrupole couplings", "method": {"name": "r²SCAN", "program": "dft", "known_error": "In our tests on 74 crystals, 83 quadrupole couplings of various elements lay typically 10% from the measured ones, and within 25% four times in five, though small ones can be far off."}, "notes": ["The gradients are for atoms at rest. Vzz is the tensor's principal value of largest size. A coupling is the size of eQVzz/h, for the isotope's tabulated quadrupole moment Q (Stone, IAEA, INDC(NDS)-0833, 2021). A site's number counts its element's sites in the structure's order.", "Spin–orbit coupling is left out, which can move the gradients at and beside In. In our tests it moved some heavy elements' by next to nothing, and Bi's in Bi₂Se₃ by over half."], "caution": "Some of these results are doubtful; see the notes after them.", "values": {"sites": {"Sr": {"Vzz_1e21_V_per_m2": 2.45, "asymmetry": 0.56, "isotope": "87Sr", "quadrupole_coupling_size_MHz": 18.1, "highest_NQR_line_MHz": 2.93}, "Cu1": {"Vzz_1e21_V_per_m2": 0.4, "asymmetry": 0.0, "Vzz_axis": "along c", "isotope": "63Cu", "quadrupole_coupling_size_MHz": 2.15, "highest_NQR_line_MHz": 1.07}, "Cu2": {"Vzz_1e21_V_per_m2": 0.51, "asymmetry": 0.0, "Vzz_axis": "along c", "isotope": "63Cu", "quadrupole_coupling_size_MHz": 2.72, "highest_NQR_line_MHz": 1.36}, "Cu3": {"Vzz_1e21_V_per_m2": -1.51, "asymmetry": 0.76, "Vzz_axis": "along c (towards a neighbouring Ge)", "isotope": "63Cu", "quadrupole_coupling_size_MHz": 8.05, "highest_NQR_line_MHz": 4.39}, "In": {"Vzz_1e21_V_per_m2": -11.0, "asymmetry": 0.0, "isotope": "115In", "quadrupole_coupling_size_MHz": 205, "highest_NQR_line_MHz": 34.1}, "Ge1": {"Vzz_1e21_V_per_m2": -7.11, "asymmetry": 0.0, "isotope": "73Ge", "quadrupole_coupling_size_MHz": 33.7, "highest_NQR_line_MHz": 5.61}, "Ge2": {"Vzz_1e21_V_per_m2": 1.98, "asymmetry": 0.26, "isotope": "73Ge", "quadrupole_coupling_size_MHz": 9.41, "highest_NQR_line_MHz": 1.56}}}, "structure": {"cell": {"a": 4.288, "c": 10.435}, "sites": [["Sr", "2g", 0, 0.5, 0.2365], ["Cu", "1a", 0, 0, 0], ["Cu", "1b", 0.5, 0.5, 0], ["Cu", "2g", 0, 0.5, 0.6438], ["In", "1c", 0.5, 0.5, 0.5], ["Ge", "1d", 0, 0, 0.5], ["Ge", "2g", 0, 0.5, 0.8794]], "relaxed_in": "r²SCAN", "starting_structure": "a calculated one from the Alexandria database"}, "ground_state": {"method": "r²SCAN", "program": "dft", "energy_above_hull_meV_per_atom": 50, "magnetic_order": "none"}, "notes_on_the_results": {"notes": ["At Cu2, a coarser mesh of k-points changes the gradient by 7%.", "By Löwdin's projections, Cu1's d orbitals hold 9.69 electrons, and dxy + dx²−y² − (dxz + dyz)/2 − dz² is 0.00, with z along the axis of Vzz; Cu2's d orbitals hold 9.69 electrons, and dxy + dx²−y² − (dxz + dyz)/2 − dz² is −0.01, with z along the axis of Vzz; Cu3's d orbitals hold 9.72 electrons, and dxy + dx²−y² − (dxz + dyz)/2 − dz² is 0.00, with z along the axis of Vzz. These counts move charge from anions to cations, so they compare only between sites with like neighbours, and to about 0.03 electron. A positive imbalance makes Vzz more positive, but uneven p orbitals, which aren't counted, often outweigh it.", "At Sr, In, Ge1 and Ge2, a coarser mesh of k-points may change the gradient by up to a quarter, or by 0.04 × 10²¹ V/m² where it is small."]}, "run_times": {"this_property": ["r²SCAN single point with electric field gradients (10 atoms, 2,048 k-points): 39 s on 16 vCPUs (AMD EPYC).", "r²SCAN single point with electric field gradients (10 atoms, 968 k-points): 44 s on 4 vCPUs (AMD EPYC).", "r²SCAN single point (10 atoms, 486 k-points): 40 s on 4 vCPUs (AMD EPYC).", "Together these used 16 vCPU-minutes."]}}